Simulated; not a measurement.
{"formula": "Y2RhSi3", "space_group": "P6_3/mmc", "property": "surface energy and work function", "of": {"face": "(1 0 -1 1)", "termination": "Rh, with 3 Si at 0.15 Å and 4 Y at 0.63 Å beneath it as cut"}, "method": {"name": "r²SCAN on a slab", "program": "dft", "known_error": "In our r²SCAN tests, work functions were 0.2 eV too low on average and up to 0.7 (37 faces of 16 crystals), and five elements' mean surface energies within 21% of measurement; compounds' are untested."}, "notes": ["The surface stress is rough: in our test on one face of a metal, it went from 0.8 to 1.9 N/m with the mesh and the thickness.", "The cut breaks 20.8 Y–Si (3.04 to 3.12 Å), 6.9 Y–Rh (3.02 Å), 2.3 Rh–Si (2.35 Å) and 2.3 Si–Si (2.36 Å) bonds per nm², for the two new faces together.", "The slab is bare and stoichiometric. A learned potential (PET-OMat) chose its cut and starting positions, from which r²SCAN relaxed it. A reconstruction may have been missed, and no other thickness was tried."], "structure": {"cell": {"a": 8.139, "c": 7.965}, "sites": [["Y", "2b", 0, 0, 0.25], ["Y", "6h", 0.4927, 0.9854, 0.25], ["Rh", "4f", "1/3", "2/3", 0.5282], ["Si", "12k", 0.1672, 0.3344, 0.5001]], "relaxed_in": "r²SCAN", "starting_structure": "a calculated one from the Materials Project", "slab": {"atoms": 48, "thickness_A": 10.6, "surface_cell": {"a": 8.14, "b": 11.39, "gamma": 69.1}}}, "values": {"surface_energy_J_per_m2": 1.36, "work_function_eV": 3.8, "tensile_surface_stress_averaged_over_directions_N_per_m": 1.0, "outer_atoms_move_out_from_slab_middle_A": {"Rh": -0.73}}, "ground_state": {"method": "r²SCAN", "program": "dft", "energy_above_hull_meV_per_atom": 0, "magnetic_order": "none"}, "notes_on_the_results": {"notes": ["Another cut of this face gives 1.36 J/m²."]}, "run_times": {"this_property": ["The learned potential PET-OMat, first guess at the structure, which DFT may not use (24 atoms): 12 s on 4 vCPUs (AMD EPYC).", "The learned potential PET-OMat, screening and relaxations of candidate slabs, 4 runs: from 62 s (at most 112 atoms, 1 face) to 4.0 min (at most 112 atoms, 9 faces) on 16 vCPUs (AMD EPYC), summing to 9.2 min.", "r²SCAN relaxation in a fixed cell, 6 runs (48 atoms, 25 k-points, cell with vacuum): from 33 s (5 steps) to 73 s (6 steps) on 16 vCPUs (AMD EPYC), summing to 5.7 min.", "r²SCAN single point, 9 runs: from 13 s (24 atoms, 441 k-points) to 1.9 min (24 atoms, 637 k-points) on 16 vCPUs (AMD EPYC), summing to 7.3 min.", "Together these used 5.9 vCPU-hours.", "These runs were for 6 cuts of its faces together."]}}